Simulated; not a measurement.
{"formula": "Sr2SnS4", "space_group": "Ama2", "property": "point defect", "of": {"defect": "Sr on Sn's site"}, "method": {"name": "r²SCAN+rVV10 supercell at one k-point, searched from several starting structures in PBEsol, corrected for its size, and set against HSE06's band edges", "program": "VASP 6.6.1, with our DFT code for the band edges and the permittivity, and pydefect 0.10.1 for the correction"}, "notes": ["Charges from +4 to −2 were calculated, in a supercell of 56 atoms whose images lie 12.3 Å apart. There, at one mean-value k-point, away from Γ, VASP relaxed 26 defect structures with PBEsol, and then, with r²SCAN+rVV10, the best at each charge that the defect held. A relaxation stops, often at its first step in the second functional, once it is predicted to gain under 4 meV more in the first or 8 meV in the second, and that gain is counted. One that runs out of steps may have up to 50 meV left. The size correction (after Kumagai and Oba) uses a static permittivity of 10.5 to 11.2 by axis.", "The remaining notes are on the crystal's structure and ground state.", "The gap in r²SCAN+rVV10 is typically 20 to 30% too narrow, by our tests."], "caution": "Some of these results are doubtful; see the notes after them.", "structure": {"cell": {"a": 9.981, "b": 10.312, "c": 7.269}, "sites": [["Sr", "4a", 0, 0, 0], ["Sr", "4b", 0.25, 0.1912, 0.4607], ["Sn", "4b", 0.25, 0.2773, 0.9725], ["S", "4b", 0.25, 0.0701, 0.8145], ["S", "4b", 0.25, 0.4396, 0.7378], ["S", "8c", 0.0546, 0.2742, 0.1646]], "relaxed_in": "r²SCAN+rVV10", "starting_structure": "a measured one from the Crystallography Open Database"}, "values": {"host_band_gap_eV": 3.61, "stable_charges": [3, 2, 0, -2], "transition_levels": [{"charges": "+3/+2", "above_valence_band_eV": 0.47, "below_conduction_band_eV": 3.14}, {"charges": "+2/0", "above_valence_band_eV": 1.18, "below_conduction_band_eV": 2.43}, {"charges": "0/-2", "above_valence_band_eV": 1.56, "below_conduction_band_eV": 2.04}], "formation_energy_with_fermi_level_at_valence_band_top_eV": {"+4": 0.82, "+3": 0.69, "+2": 1.16, "+1": 2.54, "0": 3.52, "-2": 6.65}, "formation_energy_with_fermi_level_in_mid_gap_eV": 3.04, "growth_for_these_energies": {"favours_the_defect": "most", "chemical_potentials_from_elements_at_0_K_eV": {"Sr": -4.69, "Sn": -1.14}, "in_equilibrium_with": ["the phases into which the crystal would decompose, in its place", "solid SrS from the Materials Project", "solid SrSnS₃ from the Materials Project", "solid Sr₂SnS₅ (structure by analogy)"]}, "opposite_growth": {"chemical_potentials_from_elements_at_0_K_eV": {"Sr": -4.33, "Sn": -0.42}, "in_equilibrium_with": ["the phases into which the crystal would decompose, in its place", "solid SrS from the Materials Project", "solid SrSnS₂ (structure by analogy)"], "adds_to_formation_energy_eV": 0.36}, "unpaired_electrons": {"+3": 1, "+2": 0, "0": 0, "-2": 0}, "capture_of_a_carrier": {"charge_before": 2, "captures": "electron", "zero_phonon_line_eV": 2.22, "relaxation_energy_eV": 1.51, "mean_phonon_energy_meV": 34, "huang_rhys_factor": 45.0, "classical_barrier_to_nonradiative_capture_eV": 0.08, "emission_peak_if_radiative_eV": 0.71, "emission_width_at_300_K_eV": 0.7}}, "ground_state": {"method": "r²SCAN+rVV10", "program": "our DFT code", "energy_above_hull_meV_per_atom": 20, "magnetic_order": "none"}, "notes_on_the_results": {"notes": ["Aligned by the mean electrostatic potential, HSE06's valence-band top lies 0.39 eV below r²SCAN+rVV10's, and its conduction-band bottom 0.17 eV above r²SCAN+rVV10's, whose gap is 3.05 eV with the supercell's settings. These values leave out spin–orbit coupling, which narrows the ground state's gap by 0.02 eV. Unless it is said below, a deep level stays put while those edges move, so its depth changes by that edge's shift.", "The level (+2/0) takes more than one electron at once (negative U), and there the charge +1 lies 0.21 eV higher. The level (0/−2) takes more than one electron at once (negative U), and there the charge −1 lies 0.19 eV higher with its hole self-trapped (and its self-interaction taken out).", "At a charge of −2, it has 4 S at 2.71 to 2.93 Å, where Sn had 4 S at 2.39 to 2.43 Å. At a charge of 0, it has 6 S at 2.77 to 3.37 Å, where Sn had 4 S at 2.39 to 2.43 Å, and lies 1.7 Å off the site, and 2 S atoms have moved 1.0 to 1.2 Å off their sites, and two S have formed a bond of 2.10 Å. At a charge of +2, it has 5 S at 2.71 to 3.17 Å, where Sn had 4 S at 2.39 to 2.43 Å, and lies 1.7 Å off the site, and 3 S atoms have moved 0.9 to 1.1 Å off their sites, and two S have formed a bond of 2.09 Å. At a charge of +3, with one unpaired electron and 90% of the atoms' spin on two S, it has 5 S at 2.75 to 3.20 Å, where Sn had 4 S at 2.39 to 2.43 Å, and lies 2.0 Å off the site, and 3 S atoms have moved 1.0 to 1.1 Å off their sites, and two S have formed a bond of 2.08 Å.", "At a charge of +4 it or the atoms near it can rearrange, but the best such structure that was found misses being stable by 0.13 eV where it comes nearest: it has 5 S at 2.76 to 2.99 Å, where Sn had 4 S at 2.39 to 2.43 Å, and lies 1.4 Å off the site, and 4 S atoms have moved 0.9 to 1.1 Å off their sites, and two S have formed a bond of 2.08 Å.", "These energies put the crystal 20 meV per atom above its competing phases of other formulas, which is within the functional's error, so it is taken as level with them, which narrows the chemical potentials' range or fixes them.", "At a charge of +2 the defect can capture an electron from the conduction-band bottom, which frees 2.22 eV. The atoms then move, by 9.6 amu^½ Å in mass-weighted distance, and give 1.51 eV to phonons, so the emission peaks at 0.71 eV. Of that relaxation, 0.10 eV is the correction for the cell's size, mostly for the ions' polarisation beyond it. The motion and its forces are only those within the cell. By the forces that set off that motion, the phonons' mean energy is 34 meV, and so the Huang–Rhys factor is 45. That makes the band 0.53 eV wide at half its height in the cold, and 0.70 eV at 300 K. The two states' parabolas cross 0.08 eV up, which is the classical barrier to capture without light. Any error in HSE06's gap passes into these energies. This capture is at the level (+2/+1), 1.39 eV above the valence-band top and 2.22 eV below the conduction-band bottom. That isn't among the levels above, since the state at a charge of +1 misses being stable by 0.21 eV where it comes nearest. In that state, with one unpaired electron and 85% of the atoms' spin on two S, it has 5 S at 2.73 to 3.07 Å, where Sn had 4 S at 2.39 to 2.43 Å, and lies 1.6 Å off the site, and 3 S atoms have moved 0.9 to 1.0 Å off their sites, and two S have formed a bond of 2.11 Å. Stiff modes rule the phonons' mean energy, so the Huang–Rhys factor is a lower bound. The electron is taken from its band's edge, though by this method it first traps itself in this crystal, by 0.57 eV, which would lower the zero-phonon line by as much. In our tests in GaN, this method's emission peaks were 0.15 to 0.9 eV too low.", "At a charge of −2 at least one starting structure didn't settle, or rearranged the whole cell, and is left out.", "With the Fermi level at the valence-band top, the formation energy is 5.28 eV at a charge of −1. By these runs that charge is never stable.", "With the Fermi level less than 0.29 eV below the conduction-band bottom its energy is below zero, so it would form until it had pushed the Fermi level back.", "The size correction reaches 2.2 eV, so the energy at a charge of +4 is less sure. At a charge of +3 it has moved so far that it is really an interstitial beside a vacancy. This Sr has no valence electron left to give once the defect's charge is −2, so at 0 and +2 the further holes are on the host's atoms. Only the nearest neighbours are listed, so longer bonds may be left out. HSE06 often makes so wide a gap too narrow, by a few tenths of an eV or, in the widest, by over 2 eV, so levels may lie further from one edge or both than is given, and one just inside the true gap may be missed. The edges' error also passes into the formation energies of charged states, and of those with a shallow or localised carrier."], "on_the_method": {"known_error": "This sort of defect wasn't checked systematically, but donors' levels deeper than 0.1 eV were 0.4 eV from measured ones on average, and anion vacancies' 0.6 eV; formation energies were 0.5 eV off for Schottky and Frenkel pairs, nearly all in halides, and a like calculation of neutral oxygen vacancies was 0.8 eV off."}}, "run_times": {"this_property": ["Our DFT code, r²SCAN single point, 2 runs (14 atoms): 14 s (32 k-points) and 26 s (108 k-points) on 4 vCPUs (AMD EPYC).", "Our DFT code, r²SCAN single point with band energies (14 atoms, 32 k-points, bands at 55 k-points): 16 s on 16 vCPUs (AMD EPYC).", "Our DFT code, r²SCAN single point with band energies (14 atoms, 32 k-points, bands at 15 k-points): 21 s on 4 vCPUs (AMD EPYC).", "Our DFT code, HSE06 single point with band energies (14 atoms, 18 k-points, bands at 2 k-points): 54 s on 16 vCPUs (AMD EPYC).", "Our DFT code, r²SCAN single point with band energies (14 atoms, 63 k-points, bands at 4 k-points): 15 s on 4 vCPUs (AMD EPYC).", "Our DFT code, r²SCAN DFPT Γ-point phonons, permittivity and Born charges with their ground state (14 atoms, 32 k-points, further k-points of its own for the field's response): 35 s on 16 vCPUs (AMD EPYC).", "pydefect, finite-size charge corrections, 36 runs: 2 to 3 s each on 4 vCPUs (AMD EPYC), summing to 79 s.", "Its runs, timed or not, include those on the perfect crystal, and any on an element, but not those behind its hull of competing phases."]}}